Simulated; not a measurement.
{"step": "H2O* + O* → 2 OH*", "covered_by": "O*, 16 in the cell, or 11.8 a nm²", "face": "Mo₃Si(110)", "about": "Part of a network of reactions for the thermal atomic layer deposition of Mo3Si on itself. The slab was cut from the crystal at rev-vdW-DF2's lattice (a = 4.891 Å), and is 6.7 Å thick, with its lowest 44% of atoms held and Si outermost. In rev-vdW-DF2 it had the lowest surface energy of 15 endings of 5 low-index faces that aren't polar, each in its smallest cell, at chemical potentials midway between those of the film's equilibria with its two neighbouring solids. In rev-vdW-DF2's tests of this slab with Cl, CO and an adatom, a finer k-mesh than the energies' moved an energy of adsorption by up to 0.008 eV (0.5%), a wider cell (where the site was the same) by 0.005 eV (0.3%), and more held layers by 0.05 eV (3.1%), where the percentages are of those energies' mean size.", "method": "Plane-wave PAW DFT in our DFT code. rev-vdW-DF2 made the structures and vibrations, from starts that learned potentials proposed, and r²SCAN+rVV10, optB88-vdW and RPBE are single points on those structures. optB88-vdW is close kin to rev-vdW-DF2, so their agreement shows little. RPBE has no dispersion, so it binds large fragments too weakly, to the slab and to each other. A star marks what is adsorbed. Energies are electronic, with no zero-point energy unless they say so. PET-MAD ran with D3 dispersion. The slab is Mo48Si24, with its lowest 32 atoms held, in a cell of 1.35 nm² by 22.5 Å, with a dipole correction. Its k-mesh is 2×2 shifted for structures and 3×3 shifted for energies, which are extrapolated from a Gaussian smearing of 0.2 eV. Each energy had a search for lower electronic states. rev-vdW-DF2's also tested for a magnet, and the other methods have spin only where it found one. In a bond or a structure the slab's atoms are marked (s) and the layer's (l), and z is from the slab's highest atom under the layer alone. Atoms count as bonded within 1.22 times the sum of their covalent radii plus 0.1 Å, and hollows of different stacking aren't told apart. Wavenumbers are with the slab held still, so by the reduced mass the stretch of a bond to one of its atoms is too low, by up to about half where that atom is much the lighter. The layer is held still too, so the stretch of a heavy atom's bond to one of its light atoms can be several times too low. The layer's copies are spectators, and whatever the equation names is added to them. Every structure has that same count, which stay whole on the slab but are arranged anew, and its energy is taken against the layer alone, as its own search arranged it, which needn't be the lowest way. What is added can squeeze the spectators into the rest of a small cell, which can cost more than on a wide face at this coverage. Only a metal atom that is added, bare or in a complex, may bond to spectators, and not if one of its ligands is their like. Any other bond to one counts as another species, and so as another step. Whether such a layer would form, or last at a process's temperature, isn't tested here. Each reactant and product is at its lowest found, in a cell of its own with the whole layer.", "the_layer_alone_in_rev-vdW-DF2": {"copies_by_their_bonds": {"O to 2 Mo and 1 Si": 14, "O to 2 Si": 2}, "it_rebuilds_the_face": "It moves atoms of the slab by up to about 1.1 Å."}, "search": "The learned potential PET-MAD began 18 scans and 40 guesses with the bonds half made, tried tops in 64 further arrangements of the spectators, and refined the lowest. DFT tried 3 of its lowest paths, and a lower one may exist. Moves between sites, of the spectators too, are taken to be faster than the step.", "known_errors": ["Against 15 barriers of small molecules on Ru, Rh, Ir and NiAl, derived from measurements (three are those of functionals that match molecular beams, one of them RPBE), the mean absolute error was 0.41 eV (46% of the mean size) in rev-vdW-DF2, 0.50 (55%) in r²SCAN+rVV10, 0.35 (39%) in optB88-vdW and 0.16 (18%) in RPBE. On average rev-vdW-DF2 put the 7 from the gas 0.56 eV (77%) too low, the 5 splittings on the surface 0.29 eV (31%) too low and the 3 recombinations 0.28 eV (22%) too high. In rev-vdW-DF2, 29 differences between them of over 0.2 eV (0.87 on average) were 58% off, and 86% had the right sign. So rev-vdW-DF2 missed our pass mark (0.2 eV and 25%, with differences under 50% off and 85% right in sign). RPBE met it. Trends between faces are barely tested. No measured case had a halogen, a precursor or a large ligand, or was on Mo or a silicide.", "That check is of clean faces. Among spectators only two values were checked, water's binding among O on Ru and CO's barrier to burning among O on Rh (with 0.44 of a layer, against the measured 0.5), and the mean absolute error was 0.18 eV (20% of the mean size) in rev-vdW-DF2, 0.33 (37%) in r²SCAN+rVV10, 0.18 (21%) in optB88-vdW and 0.27 (30%) in RPBE. These are too few for a pass.", "A lower arrangement may exist. A fragment that is no step's reactant has seldom had such a start.", "Of 161 random states and tops on covered faces, a search twice as long from another seed found one lower by over 0.1 eV for 29 (18%), by 1.12 eV at most, and only a higher one for 25. It found one for 1 of the 2 that had none.", "In 14 random cases with no spin in the narrower cells, VASP's r²SCAN+rVV10 gave the saddles' heights over their two ends within 0.008 eV of this program's on average (1.0% of their mean size), and 0.04 eV at worst."], "outcome": "The top is a saddle that was converged on DFT's forces, with a negative curvature along its mode. DFT relaxations from its two sides gave the structures before and after it. Those could stop at 0.05 eV/Å, so either may be a shelf and no true minimum.", "top_above_the_reactants_eV": {"covered": {"rev-vdW-DF2": -0.09, "r²SCAN+rVV10": -0.12, "optB88-vdW": -0.09, "RPBE": -0.07, "range": "0.05 eV, of values near zero (0.03 eV without RPBE)"}, "clean": {"rev-vdW-DF2": -0.2, "r²SCAN+rVV10": -0.23, "optB88-vdW": -0.18, "RPBE": -0.12}}, "top_above_the_products_eV": {"covered": {"rev-vdW-DF2": 0.87, "r²SCAN+rVV10": 0.81, "optB88-vdW": 1.21, "RPBE": 1.25, "range": "0.44 eV, 43% of their mean size (0.40 eV without RPBE)"}, "clean": {"rev-vdW-DF2": 0.12, "r²SCAN+rVV10": 0.13, "optB88-vdW": 0.16, "RPBE": 0.47}}, "reaction_energy_eV": {"covered": {"rev-vdW-DF2": -0.97, "r²SCAN+rVV10": -0.93, "optB88-vdW": -1.3, "RPBE": -1.31, "range": "0.38 eV, 34% of their mean size (0.37 eV without RPBE)", "signs": "agree"}, "clean": {"rev-vdW-DF2": -0.32, "r²SCAN+rVV10": -0.36, "optB88-vdW": -0.35, "RPBE": -0.6}}, "rise_of_the_top_from_the_clean_face_eV": {"rev-vdW-DF2": -0.19, "r²SCAN+rVV10": -0.49, "optB88-vdW": -0.2, "RPBE": -0.04, "range": "0.45 eV, 196% of their mean size (0.30 eV without RPBE)", "signs": "agree"}, "rates": {"about": "By transition-state theory, at kT/h over the highest in free energy of the top and the two sides, with no tunnelling, diffusion or count of equivalent paths. Where two fragments meet, a constant is per site, and is to be multiplied by both coverages. The adsorbate's atoms vibrate harmonically on a rigid slab, with imaginary modes and those under 50 cm⁻¹ raised to that, which understates the entropy of what is loosely bound. They leave out the layer's own vibrations and the entropy of its arrangements.", "°C": [200, 300, 400], "forward": "In every method its free energy only falls, so it's at the theory's ceiling of kT/h, about 1e13 per s.", "backward": {"rev-vdW-DF2_zero_point_change_to_the_top_eV": -0.07, "rev-vdW-DF2_prefactor_over_the_top_at_300_°C_per_s": "6.8e+11", "log10_rate_constant_per_s": {"rev-vdW-DF2": [1.8, 3.6, 4.9], "r²SCAN+rVV10": [2.2, 3.9, 5.2], "optB88-vdW": [-1.7, 0.7, 2.4], "RPBE": [-1.9, 0.6, 2.4], "range": [4.1, 3.3, 2.8], "range_without_RPBE": [3.9, 3.2, 2.8]}}}, "in_rev-vdW-DF2": {"apart": {"H2O*": "O to 1 Si", "O*": "O to 1 Mo and 1 Si", "OH*": "O to 1 Si"}, "along_the_path": {"before": {"eV_against_the_top_on_the_structures_mesh": -0.02, "parting_O1–H3_Å": 1.05, "forming_H3–O4_Å": 1.47, "bonded": "O to 1 Si; O to 2 Mo and 1 Si"}, "top": {"eV_against_the_top_on_the_structures_mesh": 0.0, "parting_O1–H3_Å": 1.19, "forming_H3–O4_Å": 1.24, "bonded": "O to 1 Si; O to 2 Mo and 1 Si"}, "after": {"eV_against_the_top_on_the_structures_mesh": -0.05, "parting_O1–H3_Å": 1.5, "forming_H3–O4_Å": 1.04, "bonded": "O to 1 Si; O to 2 Mo and 1 Si"}}, "at_the_top": {"bonds_to_the_slab_Å": {"O1–Si(s)": [1.77], "O4–Si(s)": [1.67], "O4–Mo(s)": [2.27, 2.33]}, "own_bonds_Å": {"O1–H2": 0.98, "O1–H3": 1.19, "H3–O4": 1.24}, "bader_charge_e": -1.47, "bader_charges_e": {"O1": -1.3, "H2": 0.6, "H3": 0.63, "O4": -1.4}, "work_function_eV": {"the_layer_alone": 5.89, "with_it": 5.69}, "wavenumbers_cm-1": "355i 182 289 332 451 558 663 823 856 1305 1558 3609", "to_the_nearest_spectators_Å": ["O4–O(l) 2.54", "O1–O(l) 2.60", "O4–O(l) 2.61"], "structure_Å": "O1 0.00 0.00 1.19; H2 -0.57 0.64 1.67; H3 0.97 0.53 0.76; O4 1.90 0.83 0.00; Si(s) -0.66 -0.63 -0.33; Mo(s) 1.22 0.04 -2.08; Mo(s) 1.76 2.79 -1.14; Si(s) 3.25 -0.16 -0.02; O(l) -0.11 2.38 -0.05; O(l) -2.17 -1.09 0.25; O(l) 4.50 0.87 0.29"}}, "notes": ["Where a top lies below the reactants or the products, the barrier is only the rise to the higher of those."], "doubts": ["Some of these results are doubtful; see the notes after them."], "notes_on_the_results": {"doubts": ["H2O*, with the layer, moves an atom of the slab by about 1.13 Å, so it doesn't simply lie on the face as that was cut.", "In rev-vdW-DF2 1 of 4 starts of H2O* didn't stay as they were. The lowest of those became OH* + H*, 0.45 eV below the given state, which may be short-lived.", "O*, with the layer, moves an atom of the slab by about 1.15 Å, so it doesn't simply lie on the face as that was cut.", "OH*, with the layer, moves an atom of the slab by about 1.53 Å, so it doesn't simply lie on the face as that was cut.", "The top, with the layer, moves an atom of the slab by about 1.17 Å, so it doesn't simply lie on the face as that was cut."]}, "run_times": ["a search for a fragment's layers with the learned potential PET-MAD (104 atoms): 3,660 s on 16 vCPUs (AMD EPYC).", "anneals by molecular dynamics, and relaxations with a learned potential, and not DFT (88 atoms): 90 s on one shared H100.", "relaxations with a learned potential, and not DFT (88 atoms): 2 s on one shared H100.", "rev-vdW-DF2 relaxation of a slab in our DFT code, 5 runs (88 atoms): 62 to 128 s each on 16 vCPUs (AMD EPYC).", "rev-vdW-DF2 single point on a slab in our DFT code, with a search for lower electronic states, 3 runs (88 to 92 atoms): 33 to 503 s each on 16 vCPUs (AMD EPYC, Intel Xeon).", "a search for a fragment's poses with the learned potential PET-MAD (75 atoms): 124 s on 16 vCPUs (AMD EPYC).", "a search for a step's saddles with the learned potential PET-MAD, 2 runs (76 to 92 atoms): 1,114 to 1,249 s each on 16 vCPUs (AMD EPYC, Intel Xeon).", "a search for a fragment's poses among spectators with the learned potential PET-MAD (91 atoms): 895 s on 16 vCPUs (Intel Xeon).", "rev-vdW-DF2 search for a saddle and its ends in our DFT code, with the learned potential PET-MAD choosing the steps (92 atoms): 760 s on 16 vCPUs (Intel Xeon).", "r²SCAN+rVV10 single point on a slab in our DFT code, with a search for lower electronic states, 2 runs (88 to 92 atoms): 180 to 220 s each on 16 vCPUs (AMD EPYC).", "optB88-vdW single point on a slab in our DFT code, with a search for lower electronic states, 2 runs (88 to 92 atoms): 63 to 113 s each on 16 vCPUs (AMD EPYC, Intel Xeon).", "RPBE single point on a slab in our DFT code, with a search for lower electronic states, 2 runs (88 to 92 atoms): 64 to 138 s each on 16 vCPUs (AMD EPYC, Intel Xeon).", "rev-vdW-DF2 force constants of an adsorbate by finite differences in our DFT code (92 atoms): 510 s on 16 vCPUs (Intel Xeon)."]}